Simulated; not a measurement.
{"formula": "La3ScO6", "space_group": "Cmc2_1", "property": "infrared spectrum", "method": {"name": "r²SCAN, from the harmonic vibrations at Γ and the Born charges", "program": "dft", "known_error": "In our tests of r²SCAN on 200 measured infrared and Raman lines of 41 crystals, half of the frequencies were within 1.6% and nine in ten within 7%, soft ones worst, but no intensity was compared with a measurement."}, "notes": ["By symmetry, the optical modes are 13A2, seen in Raman spectra alone; and 16A1 + 12B1 + 16B2, seen in both Raman and infrared spectra.", "Only a few kinds of bond are examined in naming a mode's motion, so it may also stretch others.", "The lines are at their harmonic, transverse frequencies. Stability away from Γ wasn't calculated. Intensities are areas, averaged over directions and for a mole of the formula as it's written. A relative one has the largest as 100, and is null where symmetry forbids the line. Brackets give the direction of the field that is absorbed. Only the main shares of the kinetic energy are given.", "The remaining notes are on the crystal's structure and ground state.", "The gap in r²SCAN is typically 20 to 30% too narrow, by our tests."], "structure": {"cell": {"a": 9.439, "b": 11.848, "c": 5.83}, "sites": [["La", "4a", 0, 0.1046, 0], ["La", "8b", 0.1948, 0.393, 0.0387], ["Sc", "4a", 0, 0.3117, 0.5695], ["O", "4a", 0, 0.284, 0.2276], ["O", "4a", 0, 0.4599, 0.7304], ["O", "8b", 0.1539, 0.239, 0.7431], ["O", "8b", 0.1598, 0.0124, 0.2714]], "relaxed_in": "r²SCAN", "starting_structure": "a calculated one from the Alexandria database"}, "values": {"infrared_active_lines": 44, "strongest_line_cm-1": 263, "its_intensity_km_per_mol": 900, "total_intensity_km_per_mol": 8973, "highest_polar_longitudinal_frequency_cm-1": 647, "lines": [{"frequency_cm-1": 66, "symmetry": "A2", "relative_intensity": null, "raman_active": true, "kinetic_energy": "La 85%"}, {"frequency_cm-1": 93, "symmetry": "B1 (∥ a)", "relative_intensity": 1, "raman_active": true, "kinetic_energy": "La 95%"}, {"frequency_cm-1": 96, "symmetry": "A1 (∥ c)", "relative_intensity": 3, "raman_active": true, "kinetic_energy": "La 36%, Sc 33%, O 31%"}, {"frequency_cm-1": 106, "symmetry": "A2", "relative_intensity": null, "raman_active": true, "kinetic_energy": "La 88%"}, {"frequency_cm-1": 107, "symmetry": "B2 (∥ b)", "relative_intensity": 3, "raman_active": true, "kinetic_energy": "La 94%"}, {"frequency_cm-1": 109, "symmetry": "B1 (∥ a)", "relative_intensity": 0, "raman_active": true, "kinetic_energy": "La 92%"}, {"frequency_cm-1": 112, "symmetry": "A1 (∥ c)", "relative_intensity": 0, "raman_active": true, "kinetic_energy": "La 93%"}, {"frequency_cm-1": 121, "symmetry": "A2", "relative_intensity": null, "raman_active": true, "kinetic_energy": "La 80%, O 20%"}, {"frequency_cm-1": 121, "symmetry": "A1 (∥ c)", "relative_intensity": 0, "raman_active": true, "kinetic_energy": "La 97%"}, {"frequency_cm-1": 130, "symmetry": "B2 (∥ b)", "relative_intensity": 0, "raman_active": true, "kinetic_energy": "La 95%"}, {"frequency_cm-1": 139, "symmetry": "A2", "relative_intensity": null, "raman_active": true, "kinetic_energy": "La 79%"}, {"frequency_cm-1": 156, "symmetry": "B2 (∥ b)", "relative_intensity": 0, "raman_active": true, "kinetic_energy": "La 59%, Sc 22%, O 19%"}, {"frequency_cm-1": 159, "symmetry": "B1 (∥ a)", "relative_intensity": 54, "raman_active": true, "kinetic_energy": "La 40%, O 38%, Sc 22%", "motion": "shifts ScO₄ groups"}, {"frequency_cm-1": 160, "symmetry": "A1 (∥ c)", "relative_intensity": 25, "raman_active": true, "kinetic_energy": "O 72%, La 22%", "motion": "stretches La–O"}, {"frequency_cm-1": 166, "symmetry": "A2", "relative_intensity": null, "raman_active": true, "kinetic_energy": "O 39%, La 35%, Sc 26%"}, {"frequency_cm-1": 171, "symmetry": "A1 (∥ c)", "relative_intensity": 3, "raman_active": true, "kinetic_energy": "La 53%, O 31%, Sc 16%"}, {"frequency_cm-1": 174, "symmetry": "B2 (∥ b)", "relative_intensity": 21, "raman_active": true, "kinetic_energy": "La 80%, O 15%"}, {"frequency_cm-1": 188, "symmetry": "B1 (∥ a)", "relative_intensity": 12, "raman_active": true, "kinetic_energy": "O 90%", "motion": "turns ScO₄ groups"}, {"frequency_cm-1": 191, "symmetry": "B2 (∥ b)", "relative_intensity": 61, "raman_active": true, "kinetic_energy": "La 41%, Sc 32%, O 28%"}, {"frequency_cm-1": 191, "symmetry": "A2", "relative_intensity": null, "raman_active": true, "kinetic_energy": "O 78%", "motion": "turns ScO₄ groups"}, {"frequency_cm-1": 214, "symmetry": "A1 (∥ c)", "relative_intensity": 20, "raman_active": true, "kinetic_energy": "La 64%, O 30%"}, {"frequency_cm-1": 215, "symmetry": "B1 (∥ a)", "relative_intensity": 12, "raman_active": true, "kinetic_energy": "La 71%, O 19%"}, {"frequency_cm-1": 238, "symmetry": "A1 (∥ c)", "relative_intensity": 9, "raman_active": true, "kinetic_energy": "O 42%, La 41%, Sc 18%"}, {"frequency_cm-1": 239, "symmetry": "A2", "relative_intensity": null, "raman_active": true, "kinetic_energy": "O 84%", "motion": "turns ScO₄ groups"}, {"frequency_cm-1": 244, "symmetry": "B2 (∥ b)", "relative_intensity": 0, "raman_active": true, "kinetic_energy": "O 44%, La 39%, Sc 17%"}, {"frequency_cm-1": 255, "symmetry": "A1 (∥ c)", "relative_intensity": 56, "raman_active": true, "kinetic_energy": "O 89%", "motion": "stretches La–O"}, {"frequency_cm-1": 263, "symmetry": "B1 (∥ a)", "relative_intensity": 100, "raman_active": true, "kinetic_energy": "O 81%", "motion": "stretches La–O"}, {"frequency_cm-1": 265, "symmetry": "B1 (∥ a)", "relative_intensity": 12, "raman_active": true, "kinetic_energy": "O 94%", "motion": "stretches La–O"}, {"frequency_cm-1": 275, "symmetry": "B2 (∥ b)", "relative_intensity": 73, "raman_active": true, "kinetic_energy": "O 83%", "motion": "bends ScO₄ groups"}, {"frequency_cm-1": 280, "symmetry": "A1 (∥ c)", "relative_intensity": 20, "raman_active": true, "kinetic_energy": "O 95%", "motion": "stretches La–O"}, {"frequency_cm-1": 280, "symmetry": "A2", "relative_intensity": null, "raman_active": true, "kinetic_energy": "O 96%", "motion": "stretches La–O"}, {"frequency_cm-1": 295, "symmetry": "B2 (∥ b)", "relative_intensity": 30, "raman_active": true, "kinetic_energy": "O 95%", "motion": "turns ScO₄ groups"}, {"frequency_cm-1": 296, "symmetry": "A2", "relative_intensity": null, "raman_active": true, "kinetic_energy": "O 98%", "motion": "stretches La–O"}, {"frequency_cm-1": 297, "symmetry": "B1 (∥ a)", "relative_intensity": 0, "raman_active": true, "kinetic_energy": "O 93%", "motion": "stretches La–O"}, {"frequency_cm-1": 298, "symmetry": "A1 (∥ c)", "relative_intensity": 68, "raman_active": true, "kinetic_energy": "O 88%", "motion": "stretches La–O"}, {"frequency_cm-1": 301, "symmetry": "B1 (∥ a)", "relative_intensity": 40, "raman_active": true, "kinetic_energy": "O 93%", "motion": "stretches La–O"}, {"frequency_cm-1": 303, "symmetry": "B2 (∥ b)", "relative_intensity": 40, "raman_active": true, "kinetic_energy": "O 83%", "motion": "bends ScO₄ groups"}, {"frequency_cm-1": 324, "symmetry": "A2", "relative_intensity": null, "raman_active": true, "kinetic_energy": "O 91%", "motion": "bends ScO₄ groups"}, {"frequency_cm-1": 333, "symmetry": "B1 (∥ a)", "relative_intensity": 8, "raman_active": true, "kinetic_energy": "O 98%", "motion": "stretches La–O"}, {"frequency_cm-1": 339, "symmetry": "A1 (∥ c)", "relative_intensity": 27, "raman_active": true, "kinetic_energy": "O 98%", "motion": "stretches La–O"}, {"frequency_cm-1": 339, "symmetry": "A2", "relative_intensity": null, "raman_active": true, "kinetic_energy": "O 97%", "motion": "stretches La–O"}, {"frequency_cm-1": 348, "symmetry": "B2 (∥ b)", "relative_intensity": 0, "raman_active": true, "kinetic_energy": "O 99%", "motion": "stretches La–O"}, {"frequency_cm-1": 371, "symmetry": "A1 (∥ c)", "relative_intensity": 19, "raman_active": true, "kinetic_energy": "O 78%, Sc 21%", "motion": "bends ScO₄ groups"}, {"frequency_cm-1": 389, "symmetry": "B2 (∥ b)", "relative_intensity": 5, "raman_active": true, "kinetic_energy": "O 88%", "motion": "bends ScO₄ groups"}, {"frequency_cm-1": 463, "symmetry": "A2", "relative_intensity": null, "raman_active": true, "kinetic_energy": "O 95%", "motion": "stretches La–O"}, {"frequency_cm-1": 465, "symmetry": "B2 (∥ b)", "relative_intensity": 15, "raman_active": true, "kinetic_energy": "O 96%", "motion": "stretches La–O"}, {"frequency_cm-1": 466, "symmetry": "B1 (∥ a)", "relative_intensity": 2, "raman_active": true, "kinetic_energy": "O 83%", "motion": "stretches La–O"}, {"frequency_cm-1": 474, "symmetry": "A1 (∥ c)", "relative_intensity": 14, "raman_active": true, "kinetic_energy": "O 85%", "motion": "stretches La–O"}, {"frequency_cm-1": 494, "symmetry": "B2 (∥ b)", "relative_intensity": 3, "raman_active": true, "kinetic_energy": "O 69%, Sc 31%", "motion": "stretches Sc–O antisymmetrically"}, {"frequency_cm-1": 508, "symmetry": "A1 (∥ c)", "relative_intensity": 70, "raman_active": true, "kinetic_energy": "O 72%, Sc 27%", "motion": "stretches Sc–O antisymmetrically"}, {"frequency_cm-1": 521, "symmetry": "B2 (∥ b)", "relative_intensity": 67, "raman_active": true, "kinetic_energy": "O 72%, Sc 28%", "motion": "stretches Sc–O antisymmetrically"}, {"frequency_cm-1": 531, "symmetry": "B1 (∥ a)", "relative_intensity": 79, "raman_active": true, "kinetic_energy": "O 82%, Sc 17%", "motion": "stretches Sc–O antisymmetrically"}, {"frequency_cm-1": 548, "symmetry": "B2 (∥ b)", "relative_intensity": 0, "raman_active": true, "kinetic_energy": "O 96%", "motion": "stretches La–O"}, {"frequency_cm-1": 555, "symmetry": "A1 (∥ c)", "relative_intensity": 14, "raman_active": true, "kinetic_energy": "O 72%, Sc 27%", "motion": "stretches Sc–O antisymmetrically"}, {"frequency_cm-1": 581, "symmetry": "A2", "relative_intensity": null, "raman_active": true, "kinetic_energy": "O 75%, Sc 24%", "motion": "stretches Sc–O antisymmetrically"}, {"frequency_cm-1": 604, "symmetry": "A1 (∥ c)", "relative_intensity": 5, "raman_active": true, "kinetic_energy": "O 93%", "motion": "stretches Sc–O"}, {"frequency_cm-1": 639, "symmetry": "B2 (∥ b)", "relative_intensity": 3, "raman_active": true, "kinetic_energy": "O 91%", "motion": "stretches Sc–O"}]}, "ground_state": {"method": "r²SCAN", "program": "dft", "energy_above_hull_meV_per_atom": 62, "magnetic_order": "none"}, "notes_on_the_results": {"notes": ["The Born charges, as means over directions and each element's atoms, are 4.05 for La, 3.13 for Sc and −2.55 for O. A line's dipole needn't follow from the mean Born charges, since their principal values run from −3.15 to −1.98 for O.", "The remaining notes are on the crystal's structure and ground state.", "Another structure of this formula, one from the Materials Project in space group R-3, lies 18 meV per atom below the crystal."]}, "run_times": {"this_property": ["r²SCAN DFPT Γ-point phonons, permittivity and Born charges with their ground state (20 atoms, 32 k-points, further k-points of its own for the field's response): 51 s on 16 vCPUs (AMD EPYC)."]}}